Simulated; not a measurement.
{"formula": "HfSnO3", "space_group": "R-3", "property": "Seebeck coefficient against doping and temperature", "of": {"carriers": "electrons"}, "method": {"name": "Boltzmann equation at a constant relaxation time, on HSE06's bands with spin–orbit coupling, as our own script fitted them to its levels and r²SCAN's", "program": "The DFT code and BoltzTraP2 26.3.1", "known_error": "In our only tests with gaps over 1 eV in r²SCAN, on three oxides and TiCoSb, whose gaps reach 2.2 eV, it fell short of all 14 measured coefficients, typically by a third."}, "notes": ["BoltzTraP2 interpolated the bands from 347 k-points that symmetry leaves distinct, and misses further points near the edges by about 1 meV.", "Each mass is that of one parabolic band with as many electrons and the same conductivity or Seebeck coefficient.", "The values without an axis are for grains of all orientations side by side.", "While one sign of carrier conducts, the coefficient depends on how the relaxation time changes with energy, and not on its length. The second set of values has scattering in proportion to the density of states, which in doped crystals missed measurements by more, nearly always falling short, and sometimes had the wrong sign.", "The highest power factor is sought among the dopings of 10¹⁷ to 10²¹ per cm³ that give the coefficient the carriers' own sign, and leave the Fermi level within 0.5 eV of the gap.", "Doping only moves the Fermi level in the static crystal's bands, which is crude at 10²¹ per cm³. Phonon drag and polarons are left out, and whether the crystal can be so doped or so heated isn't calculated.", "The remaining notes are on the crystal's structure and ground state.", "The gap in r²SCAN+rVV10 is typically 20 to 30% too narrow, by our tests."], "caution": "The crystal's structure or ground state is in some doubt; see the notes after the results.", "structure": {"cell": {"a": 5.376, "c": 20.384}, "sites": [["Hf", "6c", 0, 0, 0.1674], ["Sn", "6c", 0, 0, 0.3921], ["O", "18f", 0.0014, 0.3442, 0.5539]], "relaxed_in": "r²SCAN+rVV10", "starting_structure": "a calculated one from the Materials Project"}, "values": {"net_doping_per_cm3": [1e+18, 1e+19, 1e+20, 1e+21], "seebeck_coefficient_microvolt_per_K": {"300 K": [-670, -472, -274, -87], "600 K": [-728, -530, -332, -134], "900 K": [-760, -561, -363, -164]}, "seebeck_coefficient_with_scattering_by_density_of_states_microvolt_per_K": {"300 K": [-648, -450, -258, -82], "600 K": [-717, -519, -321, -125], "900 K": [-748, -550, -351, -152]}, "seebeck_coefficient_by_axis_microvolt_per_K": {"a": {"300 K": [-670, -472, -275, -86], "600 K": [-728, -529, -331, -132], "900 K": [-758, -559, -361, -161]}, "c": {"300 K": [-666, -468, -272, -89], "600 K": [-733, -534, -336, -142], "900 K": [-770, -571, -373, -177]}}, "conductivity_over_relaxation_time_1e18_per_ohm_m_s": {"300 K": [0.024, 0.24, 2.4, 24], "600 K": [0.023, 0.23, 2.3, 22], "900 K": [0.022, 0.22, 2.1, 20]}, "conductivity_over_relaxation_time_by_axis_1e18_per_ohm_m_s": {"a": {"300 K": [0.03, 0.3, 3.0, 29], "600 K": [0.029, 0.29, 2.9, 27], "900 K": [0.027, 0.27, 2.6, 25]}, "c": {"300 K": [0.013, 0.13, 1.3, 12], "600 K": [0.012, 0.12, 1.2, 12], "900 K": [0.012, 0.12, 1.2, 11]}}, "fermi_level_above_the_conduction_band_bottom_eV": {"300 K": [-0.14, -0.08, -0.02, 0.08], "600 K": [-0.33, -0.21, -0.09, 0.07], "900 K": [-0.53, -0.35, -0.17, 0.04]}, "conductivity_mass_in_electron_masses": {"300 K": [1.2, 1.2, 1.2, 1.2], "600 K": [1.2, 1.2, 1.2, 1.3], "900 K": [1.3, 1.3, 1.3, 1.4]}, "seebeck_mass_in_electron_masses": {"300 K": [3.9, 3.9, 3.8, 3.0], "600 K": [3.1, 3.1, 3.0, 2.6], "900 K": [2.6, 2.6, 2.6, 2.3]}, "highest_power_factor_over_relaxation_time_1e10_W_per_m_K2_s": {"300 K": 24, "600 K": 43, "900 K": 56}, "doping_at_that_power_factor_per_cm3": {"300 K": 4e+20, "600 K": 6e+20, "900 K": 8e+20}, "seebeck_coefficient_at_that_power_factor_microvolt_per_K": {"300 K": -165, "600 K": -176, "900 K": -181}, "gap_of_these_bands_eV": 3.02}, "ground_state": {"method": "r²SCAN+rVV10", "program": "dft", "energy_above_hull_meV_per_atom": 149, "magnetic_order": "none"}, "notes_on_the_results": {"notes": ["The bands are r²SCAN's, corrected by a fit to HSE06's own levels at 35 k-points. Near the edges the fit misses a point that is left out of it by about 2 meV, on average.", "The bands have a gap of 3.02 eV, against a gap of 2.51 eV in r²SCAN with spin–orbit coupling.", "Within 0.3 eV of their bottom, the conduction bands have minima at a point near k = (0.32, 0.26, 0.13) (6 valleys). Here k is in the reciprocal axes of the conventional cell. Valleys with a barrier of under 15 meV between them count as one.", "The remaining notes are on the crystal's structure and ground state.", "Learned potentials relaxed some other structures of this formula and put them higher, and DFT didn't calculate them, so one may still be lower."]}, "run_times": {"this_property": ["r²SCAN single point, 2 runs (10 atoms): 8 s (81 k-points) and 13 s (245 k-points) on 4 vCPUs (AMD EPYC).", "r²SCAN single point with band energies, 3 runs (10 atoms, 81 k-points): from 5 s (bands at 30 k-points) to 11 s (bands at 32 k-points) on 4 vCPUs (AMD EPYC), summing to 26 s.", "r²SCAN+SOC single point with band energies, 7 runs (10 atoms, 81 k-points): from 7 s (bands at 8 k-points) to 26 s (bands at 102 k-points) on 16 vCPUs (AMD EPYC), summing to 2.0 min.", "Gaussian-process model of a hybrid's correction to the bands, 3 runs: 1 to 2 s each on 4 vCPUs (AMD EPYC), summing to 4 s.", "HSE06+SOC single point with band energies, 2 runs (10 atoms, 25 k-points, light settings): 86 s (bands at 12 k-points) and 1.9 min (bands at 18 k-points) on 16 vCPUs (AMD EPYC).", "BoltzTraP2, band interpolation and Boltzmann transport (10 atoms, 4 bands, 347 irreducible k-points): 6 s on 4 vCPUs (AMD EPYC).", "BoltzTraP2, band interpolation and search for valleys (10 atoms, 4 bands, 347 irreducible k-points): 3 s on 4 vCPUs (AMD EPYC).", "Together these used 89 vCPU-minutes."]}}